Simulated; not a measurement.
{"formula": "Lu2WO6", "space_group": "P2/c", "property": "relaxed structure and formation energy", "method": {"name": "r²SCAN", "program": "dft", "known_error": "On oxides and halides in our tests, it missed measured formation enthalpies by 0.07 eV per atom and volumes by 1% on average. Its competing phases and elements may have used one too. Put on one zero, their energies agreed within 0.13 meV per atom in nine of ten, but about one magnetic run in fifty ended in another state."}, "notes": ["A learned potential took the relaxation's first steps, and DFT finished it. No distortion of lower symmetry was looked for, except any that an order of spins or orbitals brings, so the crystal may be unstable against one.", "The values with spin–orbit coupling rest on a further run, with no atom moved. All the others leave it out.", "The hull is built from a list of measured and predicted phases of these elements, in the same method. Most of those were relaxed by a learned potential and then loosely by DFT, which in a few left the potential's cell as it was.", "In our tests the cohesive energies of 22 transition metals missed by 0.4 eV per atom on average, and a compound carries its elements' errors in proportion.", "A label such as Lu1 counts that element's sites, in the structure's order.", "The formation energy is relative to hcp Lu (ferromagnetic in r²SCAN, unlike the real metal; the moments lower that metal by about 25 meV per Lu atom), bcc W and O₂ molecules.", "In a wide-gap oxide of Ti, V, Nb, Ta, Mo or W, the gap in r²SCAN is typically 0 to 15% below the measured edge of absorption, by our tests.", "With spin–orbit coupling a gap in r²SCAN is usually too narrow, so it needn't be nearer the real one than the gap without."], "caution": "Some of these results are doubtful; see the notes after them.", "structure": {"cell": {"a": 7.536, "b": 5.258, "c": 11.195, "beta": 104.74}, "sites": [["Lu", "2e", 0, 0.1833, 0.25], ["Lu", "2f", 0.5, 0.2395, 0.25], ["Lu", "4g", 0.2963, 0.3167, 0.9213], ["W", "4g", 0.2213, 0.2438, 0.6132], ["O", "4g", 0.012, 0.142, 0.8863], ["O", "4g", 0.1326, 0.3466, 0.4499], ["O", "4g", 0.2105, 0.4827, 0.2291], ["O", "4g", 0.2894, 0.036, 0.7744], ["O", "4g", 0.3476, 0.0332, 0.0696], ["O", "4g", 0.4396, 0.4588, 0.604]], "relaxed_in": "r²SCAN", "before_relaxation": {"source": "a measured one from the Crystallography Open Database", "space_group": "P2/c", "cell": {"a": 7.523, "b": 5.269, "c": 11.225, "beta": 104.64}, "sites": [["Lu", "2e", 0, 0.184, 0.25], ["Lu", "2f", 0.5, 0.2372, 0.25], ["Lu", "4g", 0.2984, 0.3126, 0.9214], ["W", "4g", 0.2198, 0.2451, 0.6128], ["O", "4g", 0.007, 0.126, 0.8862], ["O", "4g", 0.144, 0.365, 0.4475], ["O", "4g", 0.224, 0.486, 0.2335], ["O", "4g", 0.303, 0.033, 0.778], ["O", "4g", 0.349, 0.025, 0.058], ["O", "4g", 0.43, 0.466, 0.6019]]}}, "values": {"formation_energy_eV_per_atom": -3.282, "energy_above_hull_meV_per_atom": 0, "cohesive_energy_eV_per_atom": 7.02, "band_gap_eV": 3.54, "gap_is_direct": false, "least_direct_gap_eV": 3.55, "density_g_per_cm3": 9.75, "volume_Å3_per_atom": 11.92, "magnetic_order": "none", "formation_energy_with_spin_orbit_eV_per_atom": -3.273, "band_gap_with_spin_orbit_eV": 3.38, "least_direct_gap_with_spin_orbit_eV": 3.38, "dimensions_of_bonding": 3, "is_polar": false, "nearest_neighbours_Å": {"W–O": 1.84, "Lu–O": 2.19}, "neighbours": {"Lu1 and Lu2": "8 O at 2.22 to 2.49 Å", "Lu3": "7 O at 2.19 to 2.37 Å", "W": "6 O at 1.84 to 2.06 Å", "O1, O2 and O5": "1 W at 1.84 to 1.87 Å and 2 Lu at 2.19 to 2.37 Å", "O3, O4 and O6": "1 W at 1.95 to 2.06 Å and 3 Lu at 2.20 to 2.49 Å"}, "shortest_distances_of_other_pairs_Å": {"Lu–W": 3.3, "Lu–Lu": 3.6}, "lowest_mixture_of_other_formulas": [{"formula": "Lu6WO12", "space_group": "R-3", "share_of_atoms": 0.528, "formation_energy_eV_per_atom": -3.596, "structure_is_from": "the Materials Project"}, {"formula": "Lu2W3O12", "space_group": "C2/c", "share_of_atoms": 0.472, "formation_energy_eV_per_atom": -2.831, "structure_is_from": "the Materials Project"}], "energy_above_that_mixture_meV_per_atom": -48}, "measured": ["Measured at 300 K: a = 7.523 Å, b = 5.269 Å, c = 11.225 Å and β = 104.64° (Wang et al., Dalton Transactions, 2023; COD 7712111). The relaxed volume is 0.3% smaller. In the measured cell, the relaxed fractional coordinates put every atom within 0.14 Å of its measured place.", "Measured: volume 11.96 Å³/atom (300 K, diffraction)."], "notes_on_the_results": {"notes": ["Through its 8 O, Lu1 shares edges with 6 Lu and 2 W, and corners with 4 W. Through its 8 O, Lu2 shares edges with 6 Lu and 4 W, and corners with 2 Lu. Through its 7 O, Lu3 shares edges with 5 Lu and 2 W, and corners with 1 Lu and 3 W. Through its 6 O, W shares edges with 5 Lu, and corners with 5 Lu.", "Learned potentials relaxed some other structures of this formula and put them higher, and DFT didn't calculate them, so one may still be lower. The nearest are in space groups P2_12_12_1 and C2/c, and are estimated to lie about 30 and 35 meV per atom higher.", "The relaxed crystal is itself among the listed phases, one from the Materials Project, and the Materials Project or the COD lists a sample in its space group.", "No moments survive from a start with parallel spins.", "The band gap is indirect, from Γ to a point near k = (0, 0.18, 0). At their nearest, the two edges' k-points lie 0.22 Å⁻¹ apart. The least direct gap lies at Γ. Here k is in the reciprocal axes of the conventional cell.", "Its band edges weren't searched for again with spin–orbit coupling, so its gap with that may be too wide."]}, "run_times": {"relaxation_and_ground_state": ["The learned potential PET-MAD, first guess at the structure, which DFT may not use (36 atoms): 15 s on 4 vCPUs (AMD EPYC).", "r²SCAN single point (36 atoms, 24 k-points, spin-polarised): 11 s on 16 vCPUs (AMD EPYC 9R45).", "r²SCAN single point, 2 runs (36 atoms): 20 s (18 k-points) and 1.8 min (96 k-points) on 4 vCPUs (Intel Xeon).", "r²SCAN relaxation (36 atoms, 24 k-points, 6 steps): 57 s on 4 vCPUs (Intel Xeon Platinum 8259CL).", "r²SCAN single point with band energies (36 atoms, 24 k-points, bands at 76 k-points): 2.6 min on 4 vCPUs (Intel Xeon Platinum 8488C).", "r²SCAN single point with band energies (36 atoms, 24 k-points, bands at 14 k-points): 9 s on 16 vCPUs (AMD EPYC).", "r²SCAN+SOC single point with band energies (36 atoms, 18 k-points, bands at 12 k-points): 4 s on one H100 GPU.", "Together these used 29 vCPU-minutes and 4 s of an H100."]}}